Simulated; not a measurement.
{"material": "monolayer PdSe₂ on IrTe₂", "family": "contacts to monolayer semiconductors", "design": {"channel": "PdSe2", "contact": "IrTe2", "face": null}, "system": "monolayer PdSe₂ on IrTe₂", "channel": "PdSe₂", "contact": "IrTe₂", "contact_structure": "1T", "contact_face": "(0001)", "method": "One unstrained sheet on a slab of the contact, relaxed in r²SCAN+rVV10 by our DFT code, with 0.1 eV of Gaussian smearing, from a structure that the learned potential PET-MAD had chosen and relaxed. The Fermi level and the electrostatic potential are from r²SCAN+rVV10 single points in our DFT code. The work of separation is from r²SCAN+rVV10 single points on the whole and its two parts, in our DFT code. The free sheet's HSE06 band edges, from our DFT code, with corrections for spin–orbit coupling and the k-mesh from r²SCAN+rVV10 in VASP 6.6.1 (our patched build), are placed by the electrostatic potential at the sheet's innermost atoms. The values are the cells' weighted mean. The contact's top face has distorted and its underside hasn't, so the change in the vacuum level is counted from that top face, with the sheet removed and the contact's atoms left in place. That face's work function is from a single point on each bare slab, in r²SCAN+rVV10 in our DFT code, and wasn't checked against experiment.", "check_against_measurements": {"summary": "Against published spectra of 18 monolayers on clean conductors (such as those of Bruix et al.), hole barriers were 0.20 eV off (root mean square, and 0.64 at worst), and the change from one channel to another 0.13 eV off, while three monolayer transistors' electron barriers (Xing et al. and Liu et al.) were 0.16 to 0.63 eV under the calculated ones. The change from one contact to another is much less sure: in those spectra it was 0.23 eV off, no better than predicting no change (0.20), and in devices, mostly of thicker flakes that were calculated as one sheet, it was 0.34 eV off against 0.42, a gain that rests on one laboratory's series, with only 5 of 14 large calculated changes measured at half their size or more. One more measured contact gave no result, as its relaxation didn't settle. A later comparison, with one spectrum each of MoSSe, WSSe, PtTe₂, phosphorene, arsenene and PbI₂ (such as that of Sakano et al.), was worse: their hole barriers were 0.38 eV off (0.73 for phosphorene), and a change of channel 0.41 eV, against 0.73 for predicting none. Beyond those, only the dichalcogenides of Mo and W, PtSe₂, InSe and GaSe were compared. The other properties, the metallic compounds and most of the other contacts weren't.", "properties": {"electron barrier": {"bar": "missed, with an error of 0.23 eV in a change of contact in spectra, against 0.20 for predicting no change, though it met the bar in devices and, over all the spectra, for a change of channel", "least_change_taken_as_resolved": "0.45 eV"}, "hole barrier": {"bar": "missed, with an error of 0.23 eV in a change of contact in spectra, against 0.20 for predicting no change, though it met the bar in devices and, over all the spectra, for a change of channel", "least_change_taken_as_resolved": "0.45 eV"}}, "failed": {"a barrier's change between two contacts, against spectra": "an error in a change of 0.23 eV, against a bar of 0.40 and 0.20 for predicting no change, though it beat that against devices"}}, "limits": "This is an ideal, clean and static contact to an undoped sheet, unlike a metal that is evaporated straight onto one. The free sheet's edges are moved rigidly, which leaves out the contact's screening of the gap and the mixing of their states. Barriers read from transistors can be far lower. Only pure Fe, Co and Ni have spin, and no charge density wave is looked for, though a contact's free top layer can relax into one. The sheet can shift one thin slab's work function by up to about 0.3 eV.", "definitions": "The electron barrier is the sheet's conduction edge less the Fermi level, and the hole barrier the Fermi level less its valence edge. The spacing is between the two facing planes of atoms. The work of separation parts the two without letting either relax.", "free_sheet": {"structure": "pentagonal", "lattice_A": [5.642, 5.847], "ionisation_energy_eV": 5.971, "electron_affinity_eV": 3.726}, "values": {"electron_barrier_eV": 1.187, "hole_barrier_eV": 1.058, "work_function_of_slab_underside_eV": 5.141, "work_function_of_bare_top_face_eV": 4.954, "vacuum_level_change_on_adding_sheet_eV": 0.002, "rigid_work_of_separation_J_per_m2": 0.342, "spacing_between_outer_planes_A": 3.077}, "cells": [{"contact_thickness": "2 layers", "contact_strains": [-0.0085, -0.0113], "area_A2": 197.9, "weight": 0.523, "values": {"electron_barrier_eV": 1.227, "hole_barrier_eV": 1.018, "work_function_of_slab_underside_eV": 5.157, "work_function_of_bare_top_face_eV": 4.949, "vacuum_level_change_on_adding_sheet_eV": 0.051, "rigid_work_of_separation_J_per_m2": 0.336, "spacing_between_outer_planes_A": 3.105}, "largest_force_eV_per_A": 0.025, "structure_from_learned_potential": {"cell_A": [[0.0, 11.693, 0.0], [-16.925, -5.847, 0.0], [0.0, 0.0, 27.09]], "symbols": ["Se", "Se", "Pd", "Pd", "Se", "Se", "Se", "Se", "Pd", "Pd", "Se", "Se", "Se", "Se", "Pd", "Pd", "Se", "Se", "Se", "Se", "Pd", "Pd", "Se", "Se", "Se", "Se", "Pd", "Pd", "Se", "Se", "Se", "Se", "Pd", "Pd", "Se", "Se", "Te", "Te", "Te", "Te", "Te", "Te", "Te", "Te", "Te", "Te", "Te", "Te", "Te", "Te", "Te", "Ir", "Ir", "Ir", "Ir", "Ir", "Ir", "Ir", "Ir", "Ir", "Ir", "Ir", "Ir", "Ir", "Ir", "Ir", "Te", "Te", "Te", "Te", "Te", "Te", "Te", "Te", "Te", "Te", "Te", "Te", "Te", "Te", "Te", "Te", "Te", "Te", "Te", "Te", "Te", "Te", "Te", "Te", "Te", "Te", "Te", "Te", "Te", "Te", "Ir", "Ir", "Ir", "Ir", "Ir", "Ir", "Ir", "Ir", "Ir", "Ir", "Ir", "Ir", "Ir", "Ir", "Ir", "Te", "Te", "Te", "Te", "Te", "Te", "Te", "Te", "Te", "Te", "Te", "Te", "Te", "Te", "Te"], "positions_A": [[-20.498, 7.199, 19.72], [-18.883, 10.07, 19.672], [-18.316, 7.859, 18.82], [-15.47, 10.796, 18.819], [-17.72, 11.533, 18.213], [-16.1, 8.545, 18.046], [-20.503, 12.985, 19.886], [-18.907, 15.969, 19.863], [-18.324, 13.728, 19.076], [-15.464, 16.647, 18.932], [-17.735, 17.254, 18.21], [-16.106, 14.404, 18.312], [-14.839, 7.205, 19.585], [-13.263, 10.062, 19.587], [-12.608, 7.859, 18.772], [-9.783, 10.78, 19.188], [-11.923, 11.504, 18.287], [-10.293, 8.545, 18.296], [-14.854, 12.973, 19.732], [-13.265, 15.971, 19.758], [-12.636, 13.716, 19.034], [-9.794, 16.628, 19.176], [-11.957, 17.26, 18.233], [-10.357, 14.375, 18.483], [-9.284, 7.184, 19.99], [-7.604, 10.093, 20.09], [-7.042, 7.868, 19.272], [-4.208, 10.786, 19.077], [-6.48, 11.431, 18.459], [-4.845, 8.527, 18.444], [-9.232, 12.998, 20.061], [-7.596, 15.94, 19.998], [-7.05, 13.699, 19.188], [-4.21, 16.634, 19.005], [-6.477, 17.348, 18.448], [-4.898, 14.39, 18.28], [0.216, -0.116, 15.217], [-0.08, 3.807, 15.293], [-3.188, 1.976, 15.313], [-6.771, 0.182, 15.241], [-10.178, -1.824, 15.328], [-13.464, -3.938, 15.365], [-0.183, 7.594, 15.28], [-3.488, 6.023, 15.598], [-6.534, 3.971, 15.36], [-10.237, 2.124, 15.175], [-13.593, -0.079, 15.327], [-3.345, 9.821, 15.361], [-6.846, 7.819, 15.362], [-10.207, 5.888, 15.337], [-13.657, 3.651, 15.526], [-0.97, 1.791, 13.835], [-1.484, 5.65, 13.954], [-4.193, 4.083, 13.991], [-7.892, 2.224, 13.921], [-11.339, 0.083, 13.906], [-14.72, -2.046, 13.952], [-1.085, 9.672, 13.904], [-4.561, 7.868, 13.995], [-7.896, 5.763, 13.973], [-11.611, 4.068, 13.92], [-14.83, 1.828, 13.963], [-4.465, 0.085, 13.947], [-7.887, -1.856, 13.974], [-11.238, 7.895, 13.912], [-14.331, 5.62, 13.937], [-2.242, -0.104, 12.49], [-2.154, 3.671, 12.384], [-5.555, 2.136, 12.641], [-9.01, 0.142, 12.593], [-12.452, -1.878, 12.523], [-15.598, -4.114, 12.544], [-2.345, 7.764, 12.539], [-5.621, 5.886, 12.567], [-9.253, 4.009, 12.522], [-12.583, 1.988, 12.528], [-16.006, -0.134, 12.616], [-5.638, -1.857, 12.552], [-8.936, 7.831, 12.593], [-12.296, 6.036, 12.359], [-15.745, 3.828, 12.491], [0.0, 0.0, 9.822], [0.0, 3.898, 9.822], [-3.385, 1.949, 9.822], [-6.77, 0.0, 9.822], [-10.155, -1.949, 9.822], [-13.54, -3.898, 9.822], [0.0, 7.795, 9.822], [-3.385, 5.847, 9.822], [-6.77, 3.898, 9.822], [-10.155, 1.949, 9.822], [-13.54, 0.0, 9.822], [-3.385, 9.744, 9.822], [-6.77, 7.795, 9.822], [-10.155, 5.847, 9.822], [-13.54, 3.898, 9.822], [-1.128, 1.949, 8.448], [-1.128, 5.847, 8.448], [-4.513, 3.898, 8.448], [-7.898, 1.949, 8.448], [-11.283, 0.0, 8.448], [-14.668, -1.949, 8.448], [-1.128, 9.744, 8.448], [-4.513, 7.795, 8.448], [-7.898, 5.847, 8.448], [-11.283, 3.898, 8.448], [-14.668, 1.949, 8.448], [-4.513, 0.0, 8.448], [-7.898, -1.949, 8.448], [-11.283, 7.795, 8.448], [-14.668, 5.847, 8.448], [-2.257, 0.0, 7.0], [-2.257, 3.898, 7.0], [-5.642, 1.949, 7.0], [-9.026, 0.0, 7.0], [-12.411, -1.949, 7.0], [-15.796, -3.898, 7.0], [-2.257, 7.795, 7.0], [-5.642, 5.847, 7.0], [-9.026, 3.898, 7.0], [-12.411, 1.949, 7.0], [-15.796, 0.0, 7.0], [-5.642, -1.949, 7.0], [-9.026, 7.795, 7.0], [-12.411, 5.847, 7.0], [-15.796, 3.898, 7.0]]}, "structure_after_dft": {"cell_A": [[0.0, 11.693, 0.0], [-16.925, -5.847, 0.0], [0.0, 0.0, 27.09]], "symbols": ["Se", "Se", "Pd", "Pd", "Se", "Se", "Se", "Se", "Pd", "Pd", "Se", "Se", "Se", "Se", "Pd", "Pd", "Se", "Se", "Se", "Se", "Pd", "Pd", "Se", "Se", "Se", "Se", "Pd", "Pd", "Se", "Se", "Se", "Se", "Pd", "Pd", "Se", "Se", "Te", "Te", "Te", "Te", "Te", "Te", "Te", "Te", "Te", "Te", "Te", "Te", "Te", "Te", "Te", "Ir", "Ir", "Ir", "Ir", "Ir", "Ir", "Ir", "Ir", "Ir", "Ir", "Ir", "Ir", "Ir", "Ir", "Ir", "Te", "Te", "Te", "Te", "Te", "Te", "Te", "Te", "Te", "Te", "Te", "Te", "Te", "Te", "Te", "Te", "Te", "Te", "Te", "Te", "Te", "Te", "Te", "Te", "Te", "Te", "Te", "Te", "Te", "Te", "Ir", "Ir", "Ir", "Ir", "Ir", "Ir", "Ir", "Ir", "Ir", "Ir", "Ir", "Ir", "Ir", "Ir", "Ir", "Te", "Te", "Te", "Te", "Te", "Te", "Te", "Te", "Te", "Te", "Te", "Te", "Te", "Te", "Te"], "positions_A": [[-20.464, 6.891, 19.698], [-18.898, 9.75, 19.587], [-18.302, 7.547, 18.763], [-15.463, 10.491, 18.903], [-17.679, 11.252, 18.197], [-16.062, 8.273, 18.035], [-20.479, 12.653, 19.882], [-18.919, 15.646, 19.875], [-18.314, 13.419, 19.076], [-15.467, 16.331, 18.962], [-17.728, 16.935, 18.208], [-16.07, 14.08, 18.351], [-14.876, 6.891, 19.624], [-13.315, 9.728, 19.782], [-12.612, 7.55, 18.974], [-9.79, 10.479, 19.463], [-11.918, 11.195, 18.531], [-10.303, 8.262, 18.558], [-14.862, 12.659, 19.851], [-13.294, 15.665, 19.855], [-12.632, 13.407, 19.211], [-9.799, 16.319, 19.361], [-11.934, 16.982, 18.373], [-10.342, 14.053, 18.679], [-9.275, 6.854, 20.195], [-7.584, 9.782, 20.277], [-7.052, 7.566, 19.445], [-4.22, 10.481, 19.126], [-6.519, 11.13, 18.602], [-4.899, 8.237, 18.526], [-9.215, 12.696, 20.305], [-7.597, 15.626, 20.171], [-7.053, 13.395, 19.359], [-4.229, 16.324, 19.012], [-6.519, 17.059, 18.595], [-4.963, 14.095, 18.324], [0.333, -0.073, 15.301], [-0.075, 3.713, 15.157], [-3.223, 1.857, 15.284], [-6.886, 0.108, 15.17], [-10.207, -1.697, 15.478], [-13.328, -3.875, 15.287], [-0.191, 7.752, 15.154], [-3.443, 5.981, 15.492], [-6.51, 3.896, 15.378], [-10.235, 2.207, 15.235], [-13.643, -0.026, 15.331], [-3.403, 9.865, 15.328], [-6.886, 7.756, 15.287], [-10.134, 5.914, 15.32], [-13.625, 3.69, 15.452], [-1.004, 1.6, 13.809], [-1.375, 5.678, 13.88], [-4.231, 3.981, 13.96], [-7.912, 2.257, 13.888], [-11.323, 0.155, 13.974], [-14.679, -2.023, 13.907], [-1.112, 9.934, 13.888], [-4.57, 7.862, 13.989], [-7.852, 5.625, 13.915], [-11.554, 4.111, 13.88], [-14.81, 1.877, 13.905], [-4.604, 0.045, 13.854], [-8.1, -1.974, 13.909], [-11.006, 8.042, 13.914], [-14.294, 5.715, 13.912], [-2.431, -0.071, 12.368], [-2.125, 3.617, 12.428], [-5.612, 2.115, 12.566], [-9.076, 0.151, 12.579], [-12.383, -1.804, 12.556], [-15.607, -4.087, 12.53], [-2.331, 7.857, 12.588], [-5.548, 5.829, 12.576], [-9.284, 3.963, 12.455], [-12.56, 2.034, 12.538], [-15.939, -0.104, 12.556], [-5.771, -1.925, 12.572], [-8.854, 7.661, 12.473], [-12.207, 6.172, 12.431], [-15.75, 3.914, 12.508], [0.0, 0.0, 9.762], [0.0, 3.898, 9.762], [-3.385, 1.949, 9.762], [-6.77, 0.0, 9.762], [-10.155, -1.949, 9.762], [-13.54, -3.898, 9.762], [0.0, 7.795, 9.762], [-3.385, 5.847, 9.762], [-6.77, 3.898, 9.762], [-10.155, 1.949, 9.762], [-13.54, 0.0, 9.762], [-3.385, 9.744, 9.762], [-6.77, 7.795, 9.762], [-10.155, 5.847, 9.762], [-13.54, 3.898, 9.762], [-1.128, 1.949, 8.395], [-1.128, 5.847, 8.395], [-4.513, 3.898, 8.395], [-7.898, 1.949, 8.395], [-11.283, 0.0, 8.395], [-14.668, -1.949, 8.395], [-1.128, 9.744, 8.395], [-4.513, 7.795, 8.395], [-7.898, 5.847, 8.395], [-11.283, 3.898, 8.395], [-14.668, 1.949, 8.395], [-4.513, 0.0, 8.395], [-7.898, -1.949, 8.395], [-11.283, 7.795, 8.395], [-14.668, 5.847, 8.395], [-2.257, 0.0, 6.954], [-2.257, 3.898, 6.954], [-5.642, 1.949, 6.954], [-9.026, 0.0, 6.954], [-12.411, -1.949, 6.954], [-15.796, -3.898, 6.954], [-2.257, 7.795, 6.954], [-5.642, 5.847, 6.954], [-9.026, 3.898, 6.954], [-12.411, 1.949, 6.954], [-15.796, 0.0, 6.954], [-5.642, -1.949, 6.954], [-9.026, 7.795, 6.954], [-12.411, 5.847, 6.954], [-15.796, 3.898, 6.954]]}}, {"contact_thickness": "2 layers", "contact_strains": [0.0374, -0.0157], "area_A2": 164.92, "weight": 0.477, "values": {"electron_barrier_eV": 1.143, "hole_barrier_eV": 1.102, "work_function_of_slab_underside_eV": 5.122, "work_function_of_bare_top_face_eV": 4.959, "vacuum_level_change_on_adding_sheet_eV": -0.051, "rigid_work_of_separation_J_per_m2": 0.348, "spacing_between_outer_planes_A": 3.047}, "largest_force_eV_per_A": 0.025, "structure_from_learned_potential": {"cell_A": [[5.642, 5.847, 0.0], [-16.925, 11.693, 0.0], [0.0, 0.0, 26.718]], "symbols": ["Se", "Se", "Pd", "Pd", "Se", "Se", "Se", "Se", "Pd", "Pd", "Se", "Se", "Se", "Se", "Pd", "Pd", "Se", "Se", "Se", "Se", "Pd", "Pd", "Se", "Se", "Se", "Se", "Pd", "Pd", "Se", "Se", "Te", "Te", "Te", "Te", "Te", "Te", "Te", "Te", "Te", "Te", "Te", "Te", "Ir", "Ir", "Ir", "Ir", "Ir", "Ir", "Ir", "Ir", "Ir", "Ir", "Ir", "Ir", "Te", "Te", "Te", "Te", "Te", "Te", "Te", "Te", "Te", "Te", "Te", "Te", "Te", "Te", "Te", "Te", "Te", "Te", "Te", "Te", "Te", "Te", "Te", "Te", "Ir", "Ir", "Ir", "Ir", "Ir", "Ir", "Ir", "Ir", "Ir", "Ir", "Ir", "Ir", "Te", "Te", "Te", "Te", "Te", "Te", "Te", "Te", "Te", "Te", "Te", "Te"], "positions_A": [[-21.916, 28.577, 19.291], [-20.259, 31.475, 19.36], [-19.678, 29.245, 18.56], [-16.873, 32.192, 18.526], [-19.11, 32.879, 17.779], [-17.399, 29.876, 17.9], [-16.239, 22.71, 19.718], [-14.625, 25.633, 19.704], [-14.053, 23.412, 18.854], [-11.221, 26.338, 18.902], [-13.442, 27.052, 18.218], [-11.84, 24.105, 18.093], [-16.293, 28.607, 19.679], [-14.718, 31.556, 19.511], [-14.062, 29.287, 18.926], [-11.191, 32.188, 18.918], [-13.374, 32.811, 18.012], [-11.815, 29.943, 18.231], [-10.575, 16.857, 19.497], [-8.984, 19.786, 19.492], [-8.409, 17.577, 18.615], [-5.568, 20.506, 18.647], [-7.81, 21.23, 18.024], [-6.214, 18.3, 17.837], [-10.637, 22.723, 19.612], [-9.008, 25.651, 19.7], [-8.43, 23.438, 18.836], [-5.58, 26.351, 18.794], [-7.841, 27.001, 18.098], [-6.214, 24.124, 18.09], [-10.303, 13.658, 14.992], [-6.514, 12.748, 14.963], [-13.114, 10.724, 14.919], [-9.314, 9.811, 15.056], [-5.416, 8.827, 15.122], [-2.161, 7.569, 15.355], [1.649, 6.811, 15.135], [-8.236, 5.908, 15.118], [-4.953, 4.642, 15.39], [-1.173, 3.888, 15.071], [2.72, 2.89, 14.949], [-0.106, -0.043, 14.947], [-10.897, 11.423, 13.652], [-7.054, 10.432, 13.774], [-8.113, 14.348, 13.626], [-9.857, 7.521, 13.781], [-5.918, 6.507, 13.795], [-2.983, 5.492, 13.884], [1.04, 4.576, 13.795], [-3.109, 9.451, 13.778], [-0.157, 8.419, 13.904], [-1.792, 1.631, 13.79], [-14.808, 12.332, 13.685], [-11.988, 15.239, 13.681], [-8.66, 12.052, 12.351], [-4.809, 11.095, 12.48], [-11.458, 9.139, 12.362], [-7.626, 8.169, 12.492], [-3.944, 7.369, 12.31], [-0.671, 6.142, 12.529], [3.254, 5.239, 12.423], [-1.114, 10.292, 12.313], [-3.503, 3.201, 12.527], [0.439, 2.314, 12.427], [-12.596, 13.013, 12.325], [-9.793, 15.944, 12.319], [-10.343, 13.642, 9.697], [-6.582, 12.668, 9.697], [-13.164, 10.719, 9.697], [-9.403, 9.744, 9.697], [-5.642, 8.77, 9.697], [-1.88, 7.795, 9.697], [1.88, 6.821, 9.697], [-8.462, 5.847, 9.697], [-4.701, 4.872, 9.697], [-0.94, 3.898, 9.697], [2.821, 2.923, 9.697], [0.0, 0.0, 9.697], [-10.97, 11.368, 8.387], [-7.209, 10.394, 8.387], [-8.149, 14.292, 8.387], [-10.029, 7.471, 8.387], [-6.268, 6.496, 8.387], [-2.507, 5.522, 8.387], [1.254, 4.547, 8.387], [-3.448, 9.419, 8.387], [0.313, 8.445, 8.387], [-1.567, 1.624, 8.387], [-14.731, 12.343, 8.387], [-11.91, 15.266, 8.387], [-8.776, 12.018, 7.0], [-5.015, 11.044, 7.0], [-11.596, 9.095, 7.0], [-7.836, 8.12, 7.0], [-4.074, 7.146, 7.0], [-0.313, 6.171, 7.0], [3.448, 5.197, 7.0], [-1.254, 10.069, 7.0], [-3.134, 3.248, 7.0], [0.627, 2.274, 7.0], [-12.537, 12.992, 7.0], [-9.716, 15.916, 7.0]]}, "structure_after_dft": {"cell_A": [[5.642, 5.847, 0.0], [-16.925, 11.693, 0.0], [0.0, 0.0, 26.718]], "symbols": ["Se", "Se", "Pd", "Pd", "Se", "Se", "Se", "Se", "Pd", "Pd", "Se", "Se", "Se", "Se", "Pd", "Pd", "Se", "Se", "Se", "Se", "Pd", "Pd", "Se", "Se", "Se", "Se", "Pd", "Pd", "Se", "Se", "Te", "Te", "Te", "Te", "Te", "Te", "Te", "Te", "Te", "Te", "Te", "Te", "Ir", "Ir", "Ir", "Ir", "Ir", "Ir", "Ir", "Ir", "Ir", "Ir", "Ir", "Ir", "Te", "Te", "Te", "Te", "Te", "Te", "Te", "Te", "Te", "Te", "Te", "Te", "Te", "Te", "Te", "Te", "Te", "Te", "Te", "Te", "Te", "Te", "Te", "Te", "Ir", "Ir", "Ir", "Ir", "Ir", "Ir", "Ir", "Ir", "Ir", "Ir", "Ir", "Ir", "Te", "Te", "Te", "Te", "Te", "Te", "Te", "Te", "Te", "Te", "Te", "Te"], "positions_A": [[-22.001, 28.54, 19.44], [-20.374, 31.442, 19.526], [-19.766, 29.223, 18.745], [-16.95, 32.158, 18.688], [-19.194, 32.828, 17.932], [-17.487, 29.856, 18.103], [-16.315, 22.665, 19.712], [-14.692, 25.588, 19.723], [-14.134, 23.376, 18.863], [-11.312, 26.308, 18.881], [-13.542, 27.037, 18.215], [-11.918, 24.072, 18.096], [-16.337, 28.545, 19.796], [-14.791, 31.503, 19.643], [-14.134, 29.253, 18.995], [-11.271, 32.158, 19.0], [-13.46, 32.81, 18.153], [-11.909, 29.935, 18.255], [-10.675, 16.833, 19.559], [-9.081, 19.753, 19.55], [-8.493, 17.539, 18.719], [-5.662, 20.472, 18.76], [-7.883, 21.204, 18.089], [-6.297, 18.262, 17.961], [-10.715, 22.686, 19.65], [-9.126, 25.609, 19.716], [-8.515, 23.407, 18.883], [-5.663, 26.321, 18.842], [-7.918, 26.972, 18.13], [-6.308, 24.106, 18.132], [-10.308, 13.531, 15.011], [-6.512, 12.597, 14.952], [-13.126, 10.602, 14.958], [-9.325, 9.659, 15.016], [-5.413, 8.698, 15.1], [-2.142, 7.441, 15.294], [1.666, 6.664, 15.08], [-8.238, 5.77, 15.083], [-4.938, 4.515, 15.333], [-1.152, 3.752, 15.028], [2.742, 2.77, 14.927], [-0.076, -0.158, 14.93], [-10.92, 11.307, 13.69], [-7.066, 10.296, 13.758], [-8.128, 14.233, 13.669], [-9.88, 7.382, 13.758], [-5.924, 6.386, 13.754], [-2.953, 5.359, 13.828], [1.065, 4.435, 13.753], [-3.114, 9.321, 13.737], [-0.125, 8.284, 13.845], [-1.767, 1.498, 13.759], [-14.779, 12.216, 13.695], [-11.958, 15.13, 13.694], [-8.689, 11.941, 12.364], [-4.829, 10.961, 12.45], [-11.497, 9.026, 12.368], [-7.642, 8.037, 12.464], [-3.948, 7.246, 12.277], [-0.65, 6.01, 12.468], [3.283, 5.106, 12.39], [-1.116, 10.168, 12.286], [-3.478, 3.072, 12.475], [0.461, 2.176, 12.389], [-12.572, 12.897, 12.313], [-9.768, 15.824, 12.303], [-10.343, 13.642, 9.669], [-6.582, 12.668, 9.669], [-13.164, 10.719, 9.669], [-9.403, 9.744, 9.669], [-5.642, 8.77, 9.669], [-1.88, 7.795, 9.669], [1.88, 6.821, 9.669], [-8.462, 5.847, 9.669], [-4.701, 4.872, 9.669], [-0.94, 3.898, 9.669], [2.821, 2.923, 9.669], [0.0, 0.0, 9.669], [-10.97, 11.368, 8.338], [-7.209, 10.394, 8.338], [-8.149, 14.292, 8.338], [-10.029, 7.471, 8.338], [-6.268, 6.496, 8.338], [-2.507, 5.522, 8.338], [1.254, 4.547, 8.338], [-3.448, 9.419, 8.338], [0.313, 8.445, 8.338], [-1.567, 1.624, 8.338], [-14.731, 12.343, 8.338], [-11.91, 15.266, 8.338], [-8.776, 12.018, 6.964], [-5.015, 11.044, 6.964], [-11.596, 9.095, 6.964], [-7.836, 8.12, 6.964], [-4.074, 7.146, 6.964], [-0.313, 6.171, 6.964], [3.448, 5.197, 6.964], [-1.254, 10.069, 6.964], [-3.134, 3.248, 6.964], [0.627, 2.274, 6.964], [-12.537, 12.992, 6.964], [-9.716, 15.916, 6.964]]}}], "notes_on_the_results": {"notes": ["in the first cell, the contact's top layer has distorted, by up to 0.40 Å, as in a charge density wave that fits this cell or by the sheet's pull, while the slab's bottom was held flat, so the barriers include any change that this makes in the contact", "in the first cell, the atoms of the sheet's lowest plane lie from 2.72 to 3.37 Å over the contact's top plane, and the barriers are means over places that differ by up to 0.06 eV", "in the second cell, the contact's top layer has distorted, by up to 0.43 Å, as in a charge density wave that fits this cell or by the sheet's pull, while the slab's bottom was held flat, so the barriers include any change that this makes in the contact"]}, "run_times": ["starting structure from the learned potential PET-MAD, 2 runs (102 to 126 atoms): 71 to 89 s each on 16 vCPUs (AMD EPYC).", "r²SCAN+rVV10 relaxation in our DFT code, 2 runs (102 to 126 atoms): 747 to 3,509 s each on 60 vCPUs (AMD EPYC).", "r²SCAN+rVV10 single point in our DFT code, 2 runs (102 to 126 atoms): 211 to 251 s each on 60 vCPUs (AMD EPYC).", "r²SCAN+rVV10 single points on the whole and its two parts in our DFT code, 2 runs (102 to 126 atoms): 297 to 423 s each on 60 vCPUs (AMD EPYC).", "single point in r²SCAN+rVV10, in our DFT code, 2 runs (72 to 90 atoms): 188 to 424 s each on 16 vCPUs (Intel Xeon)."]}